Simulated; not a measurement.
{"formula": "CeAuSb", "space_group": "P6_3/mmc", "property": "band gap", "method": {"name": "HSE06, without phonons or spin–orbit coupling", "program": "dft", "known_error": "In our tests HSE06 closed several narrow gaps, of up to 0.3 eV, and an optical one of 0.75 eV. A zero can also be false where the real crystal has a lower symmetry."}, "notes": ["The run keeps the crystal's symmetry, so it could miss a gap that needs orbitals or charges to order.", "The remaining notes are on the crystal's structure and ground state.", "r²SCAN leaves the 4f electron of trivalent Ce at the Fermi level, which can make an insulator a metal. A partly filled 4f shell has several states in r²SCAN, and a calculation can end in one that is up to 0.1 eV per atom above the lowest.", "r²SCAN+rVV10 can give a metal moments that are too large, or that the real one lacks, and can choose the wrong order."], "caution": "The crystal's structure or ground state is in some doubt; see the notes after the results.", "structure": {"cell": {"a": 4.631, "c": 16.825}, "sites": [["Ce", "2a", 0, 0, 0], ["Ce", "2b", 0, 0, 0.25], ["Au", "4f", "1/3", "2/3", 0.1621], ["Sb", "4f", "1/3", "2/3", 0.6109]], "relaxed_in": "r²SCAN+rVV10", "starting_structure": "a measured one from the Crystallography Open Database"}, "values": {"band_gap_eV": 0.0}, "ground_state": {"method": "r²SCAN+rVV10", "program": "dft", "energy_above_hull_meV_per_atom": 0, "band_gap_eV": 0.0, "band_gap_with_spin_orbit_eV": 0.0, "magnetic_order": "antiferromagnetic", "kind_of_order_is_decided_in_this_method": false}, "notes_on_the_results": {"notes": ["The valence and conduction bands overlap, by at least 0.06 eV.", "The remaining notes are on the crystal's structure and ground state.", "Learned potentials relaxed some other structures of this formula and put them higher, and DFT didn't calculate them, so one may still be lower.", "The magnetic order is undecided, since the lowest states are too close to rank with confidence.", "The ground state's bands, in r²SCAN+rVV10, touch or overlap only slightly, and that functional can close a real gap."]}, "run_times": {"this_property": ["HSE06 single point with band energies, with its SCF unconverged, 3 runs (24 atoms, 24 k-points, bands at 6 k-points, spin-polarised): 6.8 to 22 min each on 32 vCPUs (AMD EPYC), summing to 39 min.", "HSE06 single point with band energies (24 atoms, 24 k-points, bands at 6 k-points, spin-polarised): 4.5 h on 32 vCPUs (AMD EPYC).", "PBEsol+U single point, 2 runs (24 atoms, 6 k-points, spin-polarised): 3.4 to 14 min each on 4 vCPUs (AMD EPYC).", "PBEsol+U search for the lowest filling of the orbitals (24 atoms, 6 k-points, spin-polarised, light settings): 5.0 min on 4 vCPUs (AMD EPYC).", "Together these used 166 vCPU-hours."]}}